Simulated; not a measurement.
{"formula": "Y6CoSn2", "space_group": "Imm2", "property": "magnetic moments under pressure", "method": {"name": "r²SCAN, from cells of slightly less and more volume with the shape and atoms relaxed, at 0 K", "program": "dft", "known_error": "In our tests of r²SCAN on three strongly magnetic metals, the net moment's fall with pressure was within 12% of the measured one in two of them, but three times too small in YFe₂, and in 29 crystals whose d ln m/d ln V was 1 or more, another meta-GGA found no magnetic order in half, and typically differed by a factor of two in the rest."}, "notes": ["The values leave out spin–orbit coupling.", "The remaining notes are on the crystal's structure and ground state.", "r²SCAN puts the magnetic metals Cr, Fe and Co too low in energy beside many of their compounds, so one that has been made can seem unstable, most of all where that element is among its competing phases.", "r²SCAN can give a metal moments that are too large, or that the real one lacks, and can choose the wrong order."], "caution": "Some of these results are doubtful; see the notes after them.", "structure": {"cell": {"a": 8.45, "b": 14.17, "c": 8.281}, "sites": [["Y", "2a", 0, 0, 0], ["Y", "2b", 0, 0.5, 0.4481], ["Y", "4c", 0.2346, 0, 0.6258], ["Y", "4d", 0, 0.2003, 0.5607], ["Y", "4d", 0, 0.2992, 0.0984], ["Y", "8e", 0.227, 0.3812, 0.7579], ["Co", "2a", 0, 0, 0.3662], ["Co", "2b", 0, 0.5, 0.9402], ["Sn", "8e", 0.2407, 0.1679, 0.8804]], "relaxed_in": "r²SCAN", "starting_structure": "a calculated one from the Alexandria database"}, "values": {"log_moment_slope_with_log_volume": 0.8, "hydrostatic_bulk_modulus_GPa": 58.7}, "ground_state": {"method": "r²SCAN", "program": "dft", "energy_above_hull_meV_per_atom": 52, "magnetic_order": "ferrimagnetic"}, "notes_on_the_results": {"notes": ["With 2% less and more volume (steps of 0.02 in ln V), and the shape and atoms relaxed, in the same magnetic order, the pressure changes by +1.22 and −1.13 GPa, which is a bulk modulus of 58.7 GPa. Each 1% of volume changes a by 0.51%, b by 0.23% and c by 0.26%.", "The integral of the spin density's size, which is 0.57 μB per atom, changes by −1.65% when squeezed and by +1.55% when stretched, so d ln m/d ln V is 0.80. The net moment changes by +0.020 and −0.019 μB per formula unit.", "Its elastic constants didn't settle whether the structure is mechanically stable, and these results are for it with its symmetry kept.", "The remaining notes are on the crystal's structure and ground state.", "The crystal's relaxation began in space group P-62m with 9 atoms in the primitive cell, and didn't keep that symmetry.", "A non-collinear magnetic order, of which none was calculated, is likely to be lower.", "Against the structure on which the magnetic orders were first compared, the lowest one's relaxation shifts atoms by up to 0.48 Å."]}, "run_times": {"this_property": ["r²SCAN relaxation in a fixed cell, 8 runs (18 atoms, 180 k-points, spin-polarised): from 99 s to 5.7 min (both of those: 3 steps) on 16 vCPUs, summing to 25 min."]}}